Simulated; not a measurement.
{"formula": "FrAm2Ta3O10", "space_group": "P4/mmm", "property": "magnetic ground state among collinear orders", "method": {"name": "r²SCAN", "program": "dft", "known_error": "On compounds of Ce, Yb and the actinides in our tests, it told rightly whether a magnet has a net moment or is an antiferromagnet in 29 of 41, and gave moments to 30 of 43 that have no magnetic order."}, "notes": ["The moments are spins alone, and a site's is that within a sphere whose radius is about 0.4 of its atom's shortest bond.", "The values with spin–orbit coupling rest on a further run, with no atom moved and the spins started along c. All the others leave it out.", "Nearly all the compounds of Am and Fr from which the hull is built are copies of like elements' compounds, so a missing competing phase is likelier than usual.", "A partly filled 5f shell has several states in r²SCAN, and a calculation can end in one that is up to 0.1 eV per atom above the lowest, with another gap and another ranking of the magnetic orders. In our tests against measurement, r²SCAN bound trivalent americium too weakly, by about 0.8 eV for each Am atom, and tetravalent by 0.4. So it can make americium divalent where it really isn't.", "The moments on americium are the spins alone, without the orbital moment. In trivalent americium, the usual kind, the orbital moment cancels the spin, so americium may really have no moment.", "r²SCAN puts the filled 5f levels of americium too high and the empty ones too low, which can close a gap.", "Without a U, r²SCAN can turn an insulating oxide or halide with moments into a metal.", "r²SCAN can give a metal moments that are too large, or that the real one lacks, and can choose the wrong order."], "caution": "Some of these results are doubtful; see the notes after them.", "structure": {"cell": {"a": 3.953, "c": 15.511}, "sites": [["Fr", "1a", 0, 0, 0], ["Am", "2g", 0, 0, 0.3572], ["Ta", "1d", 0.5, 0.5, 0.5], ["Ta", "2h", 0.5, 0.5, 0.223], ["O", "2e", 0, 0.5, 0.5], ["O", "2h", 0.5, 0.5, 0.1087], ["O", "2h", 0.5, 0.5, 0.3728], ["O", "4i", 0, 0.5, 0.249]], "relaxed_in": "r²SCAN", "starting_structure": "a guess, made by putting other elements into another crystal's structure, with its cell estimated from like compounds, by learned potentials and a fit to DFT's volumes"}, "values": {"magnetic_order": "antiferromagnetic", "kind_of_order_is_decided_in_this_method": true, "net_moment_μB_per_formula_unit": 0.0, "site_moments_μB": {"Am": [6.22, -6.22]}, "with_spin_orbit": {"sizes_of_spin_moments_μB": {"Am": 6.0}}, "without_it_on_the_same_k_points": {"sizes_of_spin_moments_μB": {"Am": 6.22}}, "list_of_orders": [{"order": "the ground state's order (spins opposed in all of the Am–Am pairs at 3.95 Å, all at 4.43 Å, none at 5.94 Å and all at 11.08 Å)", "energy_meV_per_magnetic_atom": -8.0}, {"order": "spins opposed in all of the Am–Am pairs at 3.95 Å, none at 4.43 Å, all at 5.94 Å and none at 11.08 Å", "energy_meV_per_magnetic_atom": -3.0}, {"order": "spins opposed in all of the Am–Am pairs at 3.95 Å, none at 4.43 Å, all at 5.94 Å and all at 11.08 Å", "energy_meV_per_magnetic_atom": -2.9}, {"order": "parallel spins", "energy_meV_per_magnetic_atom": 0}]}, "ground_state": {"method": "r²SCAN", "program": "dft", "energy_above_hull_meV_per_atom": 0}, "notes_on_the_results": {"notes": ["By their coarse meshes of k-points, the list's energies can be several meV off.", "Spins are opposed in all of the Am–Am pairs at 3.95 Å and in all at 4.43 Å. The spins form (112) layers 1.1 to 1.5 Å apart, two up and two down. The pairs that O bridges at over 140° are Am–O–Am at 5.59 Å (170°) and 5.94 Å (180°), all parallel.", "This is the lowest state found from 17 collinear starts. The list's distances and energies, per Am, are from rougher runs with fewer k-points, on the structure relaxed from parallel spins. With the full k-points, and relaxed only where that promised a gain, this state lies 9.3 meV per Am below parallel spins. Relaxing this order promised next to no gain, so its structure is the one to which the parallel start relaxed. The list leaves out further states, from 0.0 up.", "Spin–orbit coupling takes the ground state's density of states at the Fermi level from 0.23 to 0.18 per eV per atom."]}}